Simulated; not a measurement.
{"formula": "HfTa2Se4S2", "space_group": "Pm", "property": "magnetic ground state among collinear orders", "method": {"name": "r²SCAN+rVV10", "program": "dft", "known_error": "On metals with no moment on V to Ni or in an f shell in our tests, it told rightly whether a magnet has a net moment or is an antiferromagnet in 4 of 7, gave moments to 7 of 18 that have no magnetic order, and made weak magnets' moments several times too large. Its competing phases and elements may have used any of our builds. Put on one zero, their energies agreed within 0.13 meV per atom in nine of ten, but about one magnetic run in fifty ended in another state."}, "notes": ["The moments are spins alone, and a site's is that within a sphere whose radius is about 0.4 of its atom's shortest bond.", "A label such as Ta1 counts that element's sites, in the structure's order.", "The values with spin–orbit coupling rest on a further run, with no atom moved and the spins started along c. All the others leave it out.", "The magnetic orders were compared without spin–orbit coupling, which is strong on Ta, and can change which is lowest."], "caution": "Some of these results are doubtful; see the notes after them.", "structure": {"cell": {"a": 6.014, "b": 3.478, "c": 19.351, "beta": 96.03}, "sites": [["Hf", "1a", 0, 0, 0], ["Hf", "1b", 0.5003, 0.5, 0.0008], ["Ta", "1a", 0.2203, 0, 0.6696], ["Ta", "1a", 0.7779, 0, 0.3304], ["Ta", "1b", 0.2805, 0.5, 0.3304], ["Ta", "1b", 0.7226, 0.5, 0.6696], ["Se", "1a", 0.0827, 0, 0.2446], ["Se", "1a", 0.1405, 0, 0.4163], ["Se", "1a", 0.8596, 0, 0.5829], ["Se", "1a", 0.9181, 0, 0.7561], ["Se", "1b", 0.3599, 0.5, 0.5836], ["Se", "1b", 0.418, 0.5, 0.7554], ["Se", "1b", 0.5826, 0.5, 0.2438], ["Se", "1b", 0.641, 0.5, 0.4171], ["S", "1a", 0.6388, 0, 0.919], ["S", "1a", 0.6947, 0, 0.0819], ["S", "1b", 0.1398, 0.5, 0.9187], ["S", "1b", 0.1936, 0.5, 0.0816]], "relaxed_in": "r²SCAN+rVV10", "starting_structure": "a calculated one from the Alexandria database"}, "values": {"magnetic_order": "antiferromagnetic", "kind_of_order_is_decided_in_this_method": true, "net_moment_μB_per_formula_unit": 0.0, "site_moments_μB": {"Ta1": [0.12, -0.12], "Ta4": [0.4, -0.4], "Ta2": [0.4, -0.4], "Ta3": [0.12, -0.12]}, "with_spin_orbit": {"sizes_of_spin_moments_μB": {"Ta": {"from": 0.12, "to": 0.38}}}, "without_it_on_the_same_k_points": {"sizes_of_spin_moments_μB": {"Ta": {"from": 0.12, "to": 0.4}}}, "list_of_orders_from_another_structure_or_filling": [{"order": "spins opposed in none of the Ta–Ta pairs at 6.02 Å, all at 6.86 Å and all at 12.94 Å (0.4 μB on Ta)", "energy_meV_per_magnetic_atom": -0.4}, {"order": "parallel spins (0.4 μB on Ta)", "energy_meV_per_magnetic_atom": 0}, {"order": "spins opposed in none of the Ta–Ta pairs at 6.02 Å, all at 6.86 Å and none at 12.94 Å (0.4 μB on Ta)", "energy_meV_per_magnetic_atom": 0.1}, {"order": "spins opposed in none of the Ta–Ta pairs at 6.02 Å, none at 6.86 Å and all at 12.94 Å (0.4 μB on Ta)", "energy_meV_per_magnetic_atom": 0.5}]}, "ground_state": {"method": "r²SCAN+rVV10", "program": "dft", "energy_above_hull_meV_per_atom": 87}, "notes_on_the_results": {"notes": ["By their coarse meshes of k-points, the list's energies can be several meV off.", "The runs in the list of orders had another structure, spin state or filling of the orbitals than the ground state, so their energies don't measure the coupling of its spins.", "The crystal's structure is within 0.1 Å of space group R3m.", "The crystal's relaxation began in space group P3m1 with 9 atoms in the primitive cell, and didn't keep that symmetry.", "Spins are parallel out to 3.48 Å, and opposed in all of the Ta2–Ta2 pairs at 6.01 Å and in all of the Ta4–Ta4 pairs at 6.01 Å. The spins form (1 0 −1) layers 2.3 to 3.6 Å apart, two up and two down. DFT often gives a metal weak moments that the real one lacks, so this one's may not be real.", "This is the lowest state found from 24 collinear starts. The list's distances and energies, per magnetic atom, are from rougher runs with fewer k-points, on one structure from earlier in the search, far from the final one. The order that ends lowest has all at 6.02 Å, none at 6.86 Å and all at 12.94 Å opposed. With the two compared states relaxed and with the full k-points, this state lies 15.3 meV per magnetic atom below parallel spins. The order that is lowest in the list ends 17.2 meV per magnetic atom above this one. The atoms that count as magnetic here are half of the Ta.", "This order ends lower than any in the list, after a relaxation that strains the crystal by up to 5.6% and shifts atoms by up to 0.84 Å.", "Parallel spins gain 71 meV per magnetic atom by a distortion that changes the crystal's symmetry, to which an opposed order led, and the comparison allows for that."]}}